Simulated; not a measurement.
{"formula": "Na2MnNpS4", "space_group": "P2/m", "property": "magnetic ground state among collinear orders", "method": {"name": "r²SCAN", "program": "dft", "known_error": "On compounds of Ce, Yb and the actinides in our tests, it told rightly whether a magnet has a net moment or is an antiferromagnet in 29 of 41, and gave moments to 30 of 43 that have no magnetic order."}, "notes": ["The moments are spins alone, and a site's is that within a sphere whose radius is about 0.4 of its atom's shortest bond.", "A label such as S1 counts that element's sites, in the structure's order.", "The values with spin–orbit coupling rest on a further run, with no atom moved and the spins started along c. All the others leave it out. A small change in an actinide's spin doesn't show that the coupling matters little.", "A partly filled 5f shell has several states in r²SCAN, and a calculation can end in one that is up to 0.1 eV per atom above the lowest, with another gap and another ranking of the magnetic orders.", "The moments on neptunium are the spins alone, without the orbital moment, which opposes the spin and is usually as large or larger. The real moments on neptunium, and their order, may be quite different, or they may vanish.", "The fillings of the 5f orbitals in these states weren't compared, so some of the difference between them may not be a coupling of the spins.", "r²SCAN puts the filled 5f levels of neptunium too high and the empty ones too low, so the real gap may be much wider than r²SCAN's."], "caution": "Some of these results are doubtful; see the notes after them.", "values": {"magnetic_order": "antiferromagnetic", "kind_of_order_is_decided_in_this_method": true, "net_moment_μB_per_formula_unit": 0.0, "site_moments_μB": {"Mn": [4.39, -4.39], "Np": [2.91, -2.91], "S1": [0.04, -0.04]}, "with_spin_orbit": {"sizes_of_spin_moments_μB": {"Mn": 4.39, "Np": 2.76}}, "without_it_on_the_same_k_points": {"sizes_of_spin_moments_μB": {"Mn": 4.39, "Np": 2.91}}, "list_of_orders": [{"order": "the ground state's order (spins opposed in half of the Mn–Np pairs at 3.86 Å, none of the Mn–Mn pairs at 6.64 Å and none at 6.94 Å)", "energy_meV_per_magnetic_atom": -70}, {"order": "spins opposed in half of the Mn–Np pairs at 3.86 Å, none of the Mn–Mn pairs at 6.64 Å and all at 6.94 Å", "energy_meV_per_magnetic_atom": -70}, {"order": "spins opposed in half of the Mn–Np pairs at 3.86 Å, all of the Mn–Mn pairs at 6.64 Å and none at 6.94 Å", "energy_meV_per_magnetic_atom": -67}, {"order": "spins opposed in all of the Mn–Np pairs at 3.86 Å, none of the Mn–Mn pairs at 6.64 Å and all at 6.94 Å", "energy_meV_per_magnetic_atom": -66}, {"order": "Mn opposed to Np (spins opposed in all of the Mn–Np pairs at 3.86 Å, none of the Mn–Mn pairs at 6.64 Å and none at 6.94 Å)", "energy_meV_per_magnetic_atom": -65}, {"order": "parallel spins", "energy_meV_per_magnetic_atom": 0}]}, "structure": {"cell": {"a": 6.583, "b": 3.937, "c": 6.974, "beta": 108.48}, "sites": [["Na", "1a", 0, 0, 0], ["Na", "1e", 0.5, 0.5, 0], ["Mn", "1f", 0, 0.5, 0.5], ["Np", "1g", 0.5, 0, 0.5], ["S", "2m", 0.2351, 0, 0.7177], ["S", "2n", 0.2515, 0.5, 0.2722]], "relaxed_in": "r²SCAN", "starting_structure": "a calculated one from the Alexandria database"}, "ground_state": {"method": "r²SCAN", "program": "dft", "energy_above_hull_meV_per_atom": 30}, "notes_on_the_results": {"notes": ["By their coarse meshes of k-points, the list's energies can be several meV off.", "Spins are opposed in half of the Mn–Np pairs at 3.84 Å and in all of the Mn–Mn pairs at 3.94 Å. The spins form (010) layers 2.0 Å apart, two up and two down.", "This is the lowest state found from ten collinear starts. The list's distances and energies, per Mn or Np atom, are from rougher runs with fewer k-points, on the structure relaxed from parallel spins. With the two compared states relaxed and with the full k-points, this state lies 73 meV per Mn or Np atom below parallel spins. The list leaves out further states, from −66 up.", "In its magnetic order, a distortion shifts atoms by up to 0.02 Å, which is averaged out in the structure that is given. Before that averaging, Mn has 6 S (2 at 2.63, 2 at 2.65 and 2 at 2.68 Å)."]}}